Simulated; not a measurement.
{"formula": "Ba3GeO5", "space_group": "R3m", "property": "lattice thermal conductivity", "of": {"temperature_K": 300}, "method": {"name": "harmonic phonons by finite displacements in r²SCAN", "program": "Our DFT code for the forces and phonopy 4.13 for the interpolation, with our own scripts for the force constants and sums", "known_error": "In our tests of r²SCAN, 11 of 136 crystals with a measured structure had an imaginary mode, and in 7 crystals whose lowest mode was at 20i to 73i cm⁻¹, VASP's lay within 9 cm⁻¹ of it."}, "notes": ["Wavevectors q are in the reciprocal axes of the conventional cell.", "The remaining notes are on the crystal's structure and ground state.", "The gap in r²SCAN is typically 20 to 30% too narrow, by our tests."], "caution": "Some of these results are doubtful; see the notes after them.", "values": {"conductivity_W_per_m_K": null}, "structure": {"cell": {"a": 7.975, "c": 28.396}, "sites": [["Ba", "9b", 0.1567, 0.8433, 0], ["Ba", "9b", 0.1659, 0.8341, 0.7772], ["Ba", "9b", 0.1767, 0.8233, 0.5548], ["Ge", "3a", 0, 0, 0.2215], ["Ge", "3a", 0, 0, 0.4404], ["Ge", "3a", 0, 0, 0.6611], ["O", "3a", 0, 0, 0.0562], ["O", "3a", 0, 0, 0.1595], ["O", "3a", 0, 0, 0.3779], ["O", "3a", 0, 0, 0.5987], ["O", "3a", 0, 0, 0.8291], ["O", "3a", 0, 0, 0.9431], ["O", "9b", 0.1204, 0.8796, 0.6822], ["O", "9b", 0.1209, 0.8791, 0.4611], ["O", "9b", 0.2121, 0.7879, 0.9079]], "relaxed_in": "r²SCAN", "starting_structure": "a calculated one from the Alexandria database"}, "ground_state": {"method": "r²SCAN", "program": "our DFT code", "energy_above_hull_meV_per_atom": 51, "magnetic_order": "none"}, "notes_on_the_results": {"notes": ["No conductivity was calculated, since the Boltzmann equation needs every phonon to be real.", "There are imaginary modes at 2 of the 4 wavevectors that were calculated. The lowest calculated mode is 36i cm⁻¹ at q = (0, 0, 3/2). It has 75% of its kinetic energy on Ba and 25% on O, and moves the atoms mostly perpendicular to c. O moves furthest. So the crystal would distort at 0 K, unless zero-point motion prevents it. Heat can make such a structure stable, which harmonic phonons can't show.", "The remaining notes are on the crystal's structure and ground state.", "The crystal lies 51 meV per atom above another structure of this formula, one from the Materials Project in space group P4/ncc."]}, "run_times": {"this_property": ["Our DFT code, r²SCAN single point (27 atoms, 32 k-points): 26 s on 4 vCPUs (AMD EPYC).", "Our DFT code, r²SCAN single point, 159 runs: from 13 s (27 atoms, 32 k-points) to 32 s (54 atoms, 16 k-points) on 16 vCPUs (AMD EPYC), summing to 59 min.", "Our DFT code, r²SCAN DFPT permittivity and Born charges with their ground state (27 atoms, 25 k-points, further k-points of its own for the field's response): 27 s on 16 vCPUs (AMD EPYC).", "phonopy, phonon spectrum and thermal properties from given force constants (27 atoms): 6 s on 4 vCPUs (AMD EPYC).", "phonopy, phonon density of states from given force constants (27 atoms): 3 s on 4 vCPUs (AMD EPYC).", "Together these used 16 vCPU-hours."]}}